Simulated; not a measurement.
{"formula": "VMoP2", "space_group": "Imm2", "property": "optical response and colour of a metal", "method": {"name": "r²SCAN", "program": "dft", "known_error": "In our tests on 21 metals, its reflectance near 633 nm missed the measured one by 4 percentage points in the median, but by 19 to 28 in copper, TiN and AuAl₂, and in an earlier test by 38 in VN."}, "notes": ["The spectrum is that of independent particles, without local fields or spin–orbit coupling. The free electrons' damping isn't calculated, but taken as 0.1 eV. The transitions between bands are smeared by 0.1 eV, and their lifetimes, which would smooth peaks and dips, are left out.", "A reflectance is a flat surface's at normal incidence, and the colour is that of its mirror reflection in daylight. They and ε are means over polarisations. The film is free-standing and has that mean ε, and the sunlight is AM1.5G. The sphere is far smaller than the wavelength, and a value for a range is a mean over photon energy.", "The lowest plasmon is taken as the first energy at which ε₁ rises through zero with an ε₂ under 2, or under 5 if that zero is sharp. The strongest peak of energy loss can lie far higher. Over 8 eV ε₁ often grazes zero, so the plasmon can be many eV wide, and another zero could have counted. Its energy hasn't been tested against measurement."], "values": {"unscreened_plasma_energy_of_free_electrons_eV": 4.04, "least_unscreened_plasma_energy_over_polarisations_eV": 3.8, "polarisation_of_plasmon_and_onset": "along a", "lowest_plasmon_eV": 22.07, "interband_onset_eV": null, "reflectance_percent": {"450 nm": 44, "550 nm": 53, "633 nm": 52, "650 nm": 52}, "permittivity_at_633_nm": {"ε1": 8.1, "ε2": 24}, "interband_ε2": {"0.5 eV": 46, "0.75 eV": 15, "1 eV": 12, "1.25 eV": 14, "1.5 eV": 23, "2 eV": 23, "3 eV": 13, "5 eV": 14}, "colour_CIELAB": {"L*": 77, "a*": -2, "b*": 8, "C*": 9}, "sunlight_absorbed_by_an_opaque_piece_percent": 49, "daylight_through_a_10_nm_film_percent": 21, "width_of_hyperbolic_range_eV": 0.0, "absorption_of_a_small_sphere_in_water_um2_per_um3": {"400 to 700 nm": 13, "700 to 1350 nm": 4.2}, "mean_interband_ε2_from_800_to_2500_nm": 19}, "structure": {"cell": {"a": 3.179, "b": 3.196, "c": 10.879}, "sites": [["V", "2a", 0, 0, 0], ["Mo", "2b", 0, 0.5, 0.248], ["P", "2a", 0, 0, 0.5759], ["P", "2b", 0, 0.5, 0.835]], "relaxed_in": "r²SCAN", "starting_structure": "a calculated one, made by putting other elements into a structure from the Materials Project or the Crystallography Open Database and relaxing it with the learned potential PET-OMat"}, "ground_state": {"method": "r²SCAN", "program": "dft", "energy_above_hull_meV_per_atom": 22, "magnetic_order": "none"}, "notes_on_the_results": {"notes": ["The free electrons' plasma energy is 4.04 eV (4.3 along a, 3.8 along b and 4.0 along c). The plasmon is given for light polarised along a, where the crystal conducts best. That polarisation's ε₁ first rises through zero at 0.93 eV, but with an ε₂ of 13 that is too damped to count as a plasmon. The lowest zero that is sharp, or has little loss, is the plasmon at 22.07 eV.", "Up to 8 eV, the mean ε₂ of the transitions between bands has local peaks of 46 at 0.5 eV and 26 at 1.7 eV. For light polarised along a, the ε₂ of the transitions between bands is already over 1 at 0.3 eV, the lowest energy that is looked at, so no onset is given. A clear window, in which it stays under 1 just above the plasmon, is looked for only where the plasmon lies under 5 eV.", "At 633 nm, depending on the polarisation, it reflects 56% along a, 51% along b and 50% along c, a contrast of 6 points.", "Between 0.5 and 5 eV, a small sphere of it in water absorbs with its most prominent peak at 0.88 eV, where its cross-section for each volume is 6.6 μm² per μm³ and ε is −4.3 + 13i for the polarisation that absorbs most. By 5 eV that cross-section has risen further, to 32. The sphere's plasmon needs ε₁ near −3.5 and a small ε₂.", "From 5.37 eV to 6.04 eV, ε₁ is negative for one polarisation and positive for another, and that is the widest of several such stretches. But to count as hyperbolic it has to be larger in size than ε₂ in both, and no such range is 0.05 eV wide. Within that stretch it comes nearest at 5.92 eV, where ε is −1.3 + 14i along a, −0.21 + 11i along b and 1.4 + 12i along c.", "The remaining notes are on the crystal's structure and ground state.", "The crystal lies 22 meV per atom above another structure of this formula, one from our own calculations in space group P6_3/mmc."]}, "run_times": {"this_property": ["r²SCAN single point with independent-particle optics (4 atoms, 1,125 k-points, 48 bands, k·p interpolation between the k-points): 40 s on 4 vCPUs (Intel Xeon)."]}}